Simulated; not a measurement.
{"formula": "Sr2In2O5", "space_group": "C2/m", "property": "Raman spectrum", "method": {"name": "harmonic modes at Γ, from force constants, Born charges and Raman tensors by perturbation theory in r²SCAN, with Placzek's formula for a powder's areas at 532 nm and 300 K, off resonance", "program": "The DFT code, with our own scripts for the modes, their symmetries and their areas", "known_error": "In our tests on 40 insulators, half of 110 measured Raman lines were met within 1.4%, and nine in ten within 7%; the line of largest area was the one that is measured strongest in 8 of 10 crystals (whose spectra we took from memory), and no efficiency was set against a measured one."}, "notes": ["Strongest means of largest area. Widths aren't calculated, and a narrow line may stand taller.", "Only a few kinds of bond are examined in naming a mode's motion, so it may also stretch others.", "The remaining notes are on the crystal's structure and ground state.", "The gap of an oxide of Zn, Cd, In or tetravalent Sn in r²SCAN is often half the real one."], "caution": "Some of these results are doubtful; see the notes after them.", "values": {"lines_allowed_by_symmetry": 12, "strongest_line_cm-1": 519, "strongest_line_percent_of_area": 42, "strongest_line_efficiency_1e-9_per_cm_per_sr": 93, "total_efficiency_1e-9_per_cm_per_sr": 220, "lines": [{"frequency_cm-1": 104, "symmetry": "Ag", "area_percent_of_strongest": 4, "kinetic_energy_and_motion": "Sr 72%, In 26%"}, {"frequency_cm-1": 132, "symmetry": "Bg", "area_percent_of_strongest": 6, "kinetic_energy_and_motion": "Sr 89%"}, {"frequency_cm-1": 154, "symmetry": "Ag", "area_percent_of_strongest": 14, "kinetic_energy_and_motion": "In 74%, Sr 22%"}, {"frequency_cm-1": 157, "symmetry": "Bg", "area_percent_of_strongest": 4, "kinetic_energy_and_motion": "In 90%"}, {"frequency_cm-1": 192, "symmetry": "Ag", "area_percent_of_strongest": 12, "kinetic_energy_and_motion": "In 66%, Sr 31%"}, {"frequency_cm-1": 231, "symmetry": "Ag", "area_percent_of_strongest": 13, "kinetic_energy_and_motion": "Sr 72%, In 19%"}, {"frequency_cm-1": 247, "symmetry": "Bg", "area_percent_of_strongest": 38, "kinetic_energy_and_motion": "O 95%"}, {"frequency_cm-1": 287, "symmetry": "Ag", "area_percent_of_strongest": 17, "kinetic_energy_and_motion": "O 88%"}, {"frequency_cm-1": 361, "symmetry": "Ag", "area_percent_of_strongest": 7, "kinetic_energy_and_motion": "O 98%; stretches In–O"}, {"frequency_cm-1": 412, "symmetry": "Ag", "area_percent_of_strongest": 23, "kinetic_energy_and_motion": "O 97%; stretches In–O"}, {"frequency_cm-1": 519, "symmetry": "Ag", "area_percent_of_strongest": 100, "kinetic_energy_and_motion": "O 99%; stretches In–O"}, {"frequency_cm-1": 577, "symmetry": "Bg", "area_percent_of_strongest": 4, "kinetic_energy_and_motion": "O 96%; stretches In–O"}], "optical_modes_by_where_symmetry_allows_them": {"Raman": "8Ag + 4Bg", "infrared": "4Au + 8Bu"}, "mean_electronic_permittivity": 4.02}, "structure": {"cell": {"a": 11.621, "b": 4.124, "c": 6.694, "beta": 123.84}, "sites": [["Sr", "4i", 0.3756, 0, 0.7252], ["In", "4i", 0.1117, 0, 0.8079], ["O", "2a", 0, 0, 0], ["O", "4i", 0.122, 0, 0.4998], ["O", "4i", 0.3497, 0, 0.0836]], "relaxed_in": "r²SCAN", "starting_structure": "a calculated one from the Alexandria database"}, "ground_state": {"method": "r²SCAN", "program": "dft", "energy_above_hull_meV_per_atom": 87, "magnetic_order": "none"}, "notes_on_the_results": {"notes": ["In the vibration at 519 cm⁻¹, with the largest move of an atom taken as 0.1 Å, the first-order changes of length include 0.00 to +0.10 Å for In–O (2.13 to 2.32 Å long, and changing most at 2.13) and −0.05 to 0.00 Å for Sr–O (2.45 to 2.70 Å long, and changing most at 2.56).", "For the three strongest lines, the sites with at least 15% of the kinetic energy are: O2 (96%) in the Ag line at 519 cm⁻¹; O2 (95%) in the Bg line at 247 cm⁻¹; O2 (67%) and O3 (31%) in the Ag line at 412 cm⁻¹. An element's sites are numbered in the structure's order.", "With a least direct gap of only 2.51 eV in r²SCAN, the Raman strengths are rough, and in our test a gap of 1.2 eV gave ZnO the wrong strongest line. They grow fast as a gap narrows, so any error in the gap shows in them, and a laser of 2.33 eV that is near the real gap, or above it, gives other strengths, by resonance.", "A separate calculation of its harmonic spectrum, by frozen waves, found no imaginary mode at its own wavevectors.", "The remaining notes are on the crystal's structure and ground state.", "Another structure of this formula, a measured one (COD 2002271) in space group Ima2, lies 41 meV per atom below the crystal."]}, "run_times": {"this_property": ["r²SCAN DFPT Γ-point phonons, permittivity and Born charges with their ground state (9 atoms, 120 k-points, further k-points of its own for the field's response): 32 s on 16 vCPUs (AMD EPYC).", "r²SCAN DFPT Raman tensors and χ⁽²⁾ with their ground state (9 atoms, 144 k-points, 245-point k-mesh for the density and further k-points of its own for the field's response): 2.7 min on 16 vCPUs (Intel Xeon).", "Together these used 52 vCPU-minutes."]}}